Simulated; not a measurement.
{"formula": "Mg4Ta2O9", "space_group": "P-3c1", "property": "core-level shift in X-ray photoemission", "of": {"line": "Ta 4f", "reference": "tantalum, in space group 229"}, "method": {"name": "r²SCAN without spin–orbit coupling, with a core electron taken out of one atom in a supercell of 90 atoms, and the valence electrons relaxed (ΔSCF). Our own script subtracts the reference crystal's result", "program": "VASP 6.6.1, with our DFT code and pydefect 0.10.1 for a charged supercell's images", "known_error": "In our tests on 16 lines of oxides with a gap, 11 shifts were 0.4 to 1.5 eV above the measured ones, by 1.1 on average, and the others, which were Ti's and those of the narrow-gap Bi₂O₂Se, were up to 0.8 below them."}, "notes": ["The hole leaves the supercell charged. The screening part includes a correction of +0.52 eV for its periodic images, with the electrons' permittivity of 3.5 to 3.6 that our DFT code gives in r²SCAN.", "Counted from the valence band's top, as the known error's measurements of such crystals are too, a shift tells as much of that top as of the atom's charge. Counted from the Fermi level, as most spectra are, the line would lie higher by up to that top's real distance from the conduction band. The top is r²SCAN's, whose error differs between kinds of state, so a small shift between two crystals with unlike tops may be the functional's.", "A positive shift is a higher binding energy than the reference's. The initial-state part is from the level's depth in the ground state, and the screening part is positive where the hole is screened less well than in the reference. Satellites, vibrations and surfaces are left out.", "The level's depth is from the crystal's own cell, and the screening part from two runs of the supercell with the same settings, with the hole and without. There the hole's atom is a species of its own, and the others may have softer PAW files.", "The reference was calculated at its measured structure.", "The remaining notes are on the crystal's structure and ground state.", "In a wide-gap oxide of Ti, V, Nb, Ta, Mo or W, the gap in r²SCAN is typically 0 to 15% below the measured edge of absorption, by our tests."], "structure": {"cell": {"a": 5.155, "c": 14.029}, "sites": [["Mg", "4d", "1/3", "2/3", 0.0162], ["Mg", "4d", "1/3", "2/3", 0.3094], ["Ta", "4c", 0, 0, 0.1427], ["O", "6f", 0.2885, 0, 0.25], ["O", "12g", 0.0287, 0.3467, 0.9153]], "relaxed_in": "r²SCAN", "starting_structure": "a measured one from the Crystallography Open Database"}, "values": {"binding_energy_from_the_valence_band_top_eV": 23.38, "binding_energy_shift_eV": 1.78, "initial_state_part_eV": -0.41, "screening_part_eV": 2.19, "counted_from": "the valence band's top", "reference_counted_from": "the Fermi level"}, "ground_state": {"method": "r²SCAN", "program": "our DFT code", "energy_above_hull_meV_per_atom": 0, "magnetic_order": "none"}, "run_times": {"this_property": ["Our DFT code, r²SCAN DFPT permittivity and Born charges with their ground state (30 atoms, 36 k-points, 36-point k-mesh for the field's response in a reduced basis): 82 s on 16 vCPUs (AMD EPYC).", "pydefect, image-charge correction: 2 s on 4 vCPUs (AMD EPYC).", "Its runs, timed or not, include those on its reference."]}}